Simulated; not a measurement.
{"formula": "Ba3Ti2S7", "space_group": "Cmmm", "property": "orbital make-up of the electronic states", "method": {"name": "r²SCAN+rVV10, with Löwdin's projections of the states", "program": "our DFT code", "known_error": "In our tests on 61 crystals, our DFT code and VASP agreed within 0.05 eV on a centre and 1 point on a share nine times in ten, but another choice of orbitals often changes a share by 10 to 60% of itself, and typically moves a centre by 0.1 eV, or by 0.3 for an early metal's d and 0.7 for a metal's p."}, "notes": ["Our DFT code projects the states on free atoms' orbitals, made orthogonal by Löwdin's method, and our own script averages over energy, so counts and shares are approximate.", "A shell's centre is the mean energy of the middle 80% of its filled states, over all its element's atoms, and its marks are the means around their 10% and 90% points. Its count includes its share of the bonds, so a formally empty shell has one too.", "Energies are from the valence-band top, and states are counted down to −17 eV. A shell may have gaps between its marks, so its centre is a mean and needn't be a level. Weight in a distant band can pull a mark far out, and the centre too.", "The shares of the highest filled and the lowest empty state are means over any states that are degenerate with them. Those within 0.3 eV can differ, since a flatter band nearby can outweigh that state.", "The rest of the states lies in shells that aren't named, such as most elements' outer s, or in no orbital, as between the atoms. Most metals' empty p shells aren't projected on, so their neighbours' counts and shares take in part of that weight.", "The empty d shell of Ba is projected on for the shares, and not for the counts.", "The d shell of Ba is wide enough to take in part of the neighbours' states, so its weight in the filled states can be too high.", "These states are calculated without spin–orbit coupling, which would split Ba 5p."], "caution": "The crystal's structure or ground state is in some doubt; see the notes after the results.", "values": {"filled_shells": {"Ba 5p": {"electrons_per_atom": 6.0, "centre_eV": -12.48, "lower_mark_eV": -13.3, "upper_mark_eV": -11.5}, "Ti 3d": {"electrons_per_atom": 2.7, "centre_eV": null, "lower_mark_eV": null, "upper_mark_eV": -1.2}, "S 3p": {"electrons_per_atom": 5.0, "centre_eV": -2.27, "lower_mark_eV": -4.1, "upper_mark_eV": -0.5}}, "shares_within_0.3_eV_of_the_valence_band_top_percent": {"S 3p": 90, "Ba 5d": 5, "Ti 3d": 2, "the rest": 2}, "shares_within_0.3_eV_of_the_conduction_band_bottom_percent": {"Ti 3d": 83, "S 3p": 10, "Ba 5d": 4, "the rest": 3}, "shares_of_the_highest_filled_state_percent": {"S 3p": 92, "Ba 5d": 6, "the rest": 1}, "shares_of_the_lowest_empty_state_percent": {"Ti 3d": 91, "Ba 5d": 5, "the rest": 4}}, "structure": {"cell": {"a": 4.858, "b": 24.944, "c": 4.679}, "sites": [["Ba", "2a", 0, 0, 0], ["Ba", "4i", 0, 0.1822, 0], ["Ti", "4j", 0, 0.3991, 0.5], ["S", "2c", 0.5, 0, 0.5], ["S", "4i", 0, 0.4021, 0], ["S", "4j", 0, 0.0956, 0.5], ["S", "4j", 0, 0.3028, 0.5]], "relaxed_in": "r²SCAN+rVV10", "starting_structure": "a calculated one from the Alexandria database"}, "ground_state": {"method": "r²SCAN+rVV10", "program": "our DFT code", "energy_above_hull_meV_per_atom": 79, "magnetic_order": "none"}, "notes_on_the_results": {"notes": ["Part of Ti 3d lies far down, among the s bands, which pull its lower mark down to −7.8 eV, and can pull its centre too, which comes out at −3.08 eV, so neither is given as a value.", "The highest energy at which Ba 5p holds most of the states is −12.20 eV, with no empty range between that and the next filled states.", "The remaining notes are on the crystal's structure and ground state.", "Another structure of this formula, one built by analogy with a form of Ba₃Zr₂S₇, in space group I4/mmm, lies 54 meV per atom below the crystal.", "In r²SCAN+rVV10, a gap as narrow as this crystal's is often half the real one, or less."]}, "run_times": {"this_property": ["Our DFT code, r²SCAN+rVV10 single point with density of states, 2 runs (12 atoms, 6×6×6 k-mesh, 12×12×12 k-mesh for the density of states): 41 to 42 s each on 16 vCPUs (Intel Xeon).", "Of these, the runs added for the analysis of the shells (methods run: r²SCAN+rVV10) used 11 vCPU-minutes.", "Of these, the runs added for the analysis of the band edges (methods run: r²SCAN+rVV10) used 11 vCPU-minutes.", "A calculation may also rest on runs that weren't added for it."]}}